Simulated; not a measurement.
{"formula": "ZrCo3", "space_group": "R-3m", "property": "relaxed structure and formation energy", "method": {"name": "r²SCAN", "program": "dft", "known_error": "On magnetic metals in our tests, it missed measured formation enthalpies by 0.08 eV per atom and volumes by 2% on average. Its competing phases and elements may have used any of our builds. Put on one zero, their energies agreed within 0.13 meV per atom in nine of ten, but about one magnetic run in fifty ended in another state."}, "notes": ["A learned potential took the relaxation's first steps, and DFT finished it. No distortion of lower symmetry was looked for, except any that an order of spins or orbitals brings, so the crystal may be unstable against one.", "The hull is built from a list of measured and predicted phases of these elements, in the same method. Most of those were relaxed by a learned potential and then loosely by DFT, which in a few left the potential's cell as it was.", "In our tests the cohesive energies of 22 transition metals missed by 0.4 eV per atom on average, and a compound carries its elements' errors in proportion.", "The states at the Fermi level are averaged over about 0.1 eV.", "A label such as Zr1 counts that element's sites, in the structure's order.", "The formation energy is relative to ω-Zr (lower in r²SCAN than its usual form) and ferromagnetic fcc Co (lower in r²SCAN than its usual form).", "r²SCAN puts the magnetic metals Cr, Fe and Co too low in energy beside many of their compounds, so one that has been made can seem unstable, most of all where that element is among its competing phases. In our tests, the formation energies of CoSb, Co₂P, Zr₂Co, HfCo₂, FeGe, FeSi and Cr₃Si lay about 0.1 to 0.2 eV per atom above measured ones, but those of Pt's alloys with Cr or Fe (CrPt₃, FePt, FePt₃ and Fe₃Pt) lay about as far below.", "r²SCAN can give a metal moments that are too large, or that the real one lacks, and can choose the wrong order."], "values": {"formation_energy_eV_per_atom": -0.164, "energy_above_hull_meV_per_atom": 49, "cohesive_energy_eV_per_atom": 5.13, "band_gap_eV": 0.0, "states_at_fermi_level_per_eV_per_atom": 1.05, "unenhanced_sommerfeld_coefficient_mJ_per_K2_per_mol_of_atoms": 2.47, "density_g_per_cm3": 8.33, "volume_Å3_per_atom": 13.35, "magnetic_order": "ferromagnetic", "kind_of_order_is_decided_in_this_method": true, "net_moment_μB_per_formula_unit": 3.68, "dimensions_of_bonding": 3, "is_polar": false, "nearest_neighbours_Å": {"Co–Co": 2.38, "Zr–Co": 2.77}, "neighbours": {"Zr1": "18 Co (6 at 2.79 and 12 at 3.12 Å) and 2 Zr at 3.33 Å", "Zr2": "12 Co (6 at 2.77, 3 at 2.86 and 3 at 2.97 Å) and 4 Zr (3 at 3.06 and 1 at 3.33 Å)", "Co1": "6 Co at 2.42 Å and 6 Zr at 2.86 Å [icosahedron]", "Co2": "9 Co (3 at 2.38, 3 at 2.46 and 3 at 2.79 Å) and 3 Zr at 2.79 Å", "Co3": "7 Co at 2.38 to 2.46 Å and 5 Zr (2 at 2.77, 1 at 2.97 and 2 at 3.12 Å) [icosahedron]"}, "lowest_mixture_of_other_formulas": [{"formula": "Zr6Co23", "space_group": "Fm-3m", "share_of_atoms": 0.853, "formation_energy_eV_per_atom": -0.195, "structure_is_from": "the Materials Project"}, {"formula": "ZrCo", "space_group": "Pm-3m", "share_of_atoms": 0.147, "formation_energy_eV_per_atom": -0.318, "structure_is_from": "the Materials Project"}], "energy_above_that_mixture_meV_per_atom": 49}, "structure": {"cell": {"a": 4.833, "c": 23.769}, "sites": [["Zr", "3a", 0, 0, 0], ["Zr", "6c", 0, 0, 0.1401], ["Co", "3b", 0, 0, 0.5], ["Co", "6c", 0, 0, 0.3308], ["Co", "18h", 0.1682, 0.8318, 0.2502]], "relaxed_in": "r²SCAN", "before_relaxation": {"source": "a calculated one from the Alexandria database", "space_group": "R-3m", "cell": {"a": 4.825, "c": 23.848}, "sites": [["Zr", "3a", 0, 0, 0], ["Zr", "6c", 0, 0, 0.1384], ["Co", "3b", 0, 0, 0.5], ["Co", "6c", 0, 0, 0.3349], ["Co", "18h", 0.1647, 0.8353, 0.2505]]}}, "notes_on_the_results": {"notes": ["Learned potentials relaxed some other structures of this formula and put them higher, and DFT didn't calculate them. The nearest are in space groups Pm-3m and P6_3/mmc, and are estimated to lie about 140 and 145 meV per atom higher.", "The relaxed crystal is itself among the listed phases, one from Alexandria."]}, "run_times": {"relaxation_and_ground_state": ["The learned potential PET-OMat, first guess at the structure, which DFT may not use (12 atoms): 10 s on 4 vCPUs (AMD EPYC).", "r²SCAN single point, 2 runs (12 atoms, spin-polarised): 24 s (64 k-points) and 50 s (256 k-points, light settings) on 4 vCPUs (AMD EPYC).", "r²SCAN relaxation, 5 runs (spin-polarised): from 26 s (12 atoms, 256 k-points, 7 steps) to 49 s (24 atoms, 128 k-points, 7 steps) on 16 vCPUs (AMD EPYC), summing to 3.0 min.", "r²SCAN single point, 7 runs (12 atoms, 256 k-points, light settings): from 10 s to 57 s (spin-polarised) on 4 vCPUs (AMD EPYC), summing to 3.5 min.", "r²SCAN single point, 11 runs (spin-polarised): from 16 s (24 atoms, 128 k-points, light settings) to 64 s (24 atoms, 392 k-points) on 16 vCPUs (AMD EPYC), summing to 5.9 min.", "r²SCAN single point with band energies (12 atoms, 784 k-points, bands at 154 k-points, spin-polarised): 35 s on 16 vCPUs (AMD EPYC).", "Together these used 2.9 vCPU-hours."]}}